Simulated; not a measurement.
{"formula": "Pr6Fe13Zn", "space_group": "I4/mcm", "property": "Bader charges", "method": {"name": "r²SCAN, with Bader's analysis of the density", "program": "our DFT code", "known_error": "In our tests on ten compounds of lanthanides with 4f in the core, our DFT code's charge on the lanthanide was 0.03 to 0.08 e higher than VASP's, and no other element's differed by more."}, "notes": ["Sites are numbered by element in the order of the structure's list, and are given only where an element's atoms differ by 0.05 e or more.", "A Bader charge is not an oxidation state: in a salt it's usually smaller, and in an alloy it also counts how the atoms share the space.", "Our own script averages the atoms' charges, and gives any maximum of the density on a bond between two like atoms of a non-metal or metalloid to those atoms.", "Electrons between the atoms, as in an electride, count as an atom's unless the density has a maximum there.", "The remaining notes are on the crystal's structure and ground state.", "Pr is calculated as trivalent, with its 4f electrons held in the core, so their moment and levels are left out. Its PAW file is pslibrary's, regenerated with an added f projector that was set by agreement with VASP.", "r²SCAN puts the magnetic metals Cr, Fe and Co too low in energy beside many of their compounds, so one that has been made can seem unstable, most of all where that element is among its competing phases.", "r²SCAN can give a metal moments that are too large, or that the real one lacks, and can choose the wrong order."], "caution": "The crystal's structure or ground state is in some doubt; see the notes after the results.", "structure": {"cell": {"a": 8.152, "c": 23.07}, "sites": [["Pr", "8f", 0, 0, 0.1108], ["Pr", "16l", 0.1625, 0.6625, 0.19], ["Fe", "4d", 0, 0.5, 0], ["Fe", "16k", 0.0676, 0.2076, 0], ["Fe", "16l", 0.1142, 0.6142, 0.4067], ["Fe", "16l", 0.1777, 0.6777, 0.0588], ["Zn", "4a", 0, 0, 0.25]], "relaxed_in": "r²SCAN", "starting_structure": "a calculated one from the Materials Project"}, "values": {"mean_charges_e": {"Pr": 0.95, "Fe": -0.31, "Zn": -1.61}, "charges_of_unlike_sites_e": {"Pr1": 1.22, "Pr2": 0.81, "Fe1": -0.16, "Fe2": -0.15, "Fe3": -0.51, "Fe4": -0.31}, "mean_basin_volumes_Å3": {"Pr": 25.9, "Fe": 15.0, "Zn": 32.3}}, "ground_state": {"method": "r²SCAN", "program": "our DFT code", "energy_above_hull_meV_per_atom": 38, "magnetic_order_without_4f_moments": "antiferromagnetic", "kind_of_order_is_decided_in_this_method": false}, "notes_on_the_results": {"notes": ["The remaining notes are on the crystal's structure and ground state.", "The magnetic order is undecided, since the lowest states are too close to rank with confidence."]}, "run_times": {"this_property": ["Our DFT code, r²SCAN single point with Bader charges (80 atoms, 72 k-points, spin-polarised): 43 min on 16 vCPUs (AMD EPYC)."]}}